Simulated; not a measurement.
{"formula": "CsYGeI6", "space_group": "P312", "property": "band gap", "method": {"name": "HSE06, without phonons or spin–orbit coupling, but for the values that name the coupling", "program": "dft", "known_error": "In our tests on 31 oxides and halides of Zn, Cd, Ga, In, Ge, Sn or Sb, HSE06's gap was nearly always narrower than the measured one, by 0.55 eV on average."}, "notes": ["HSE06's band edges were sought on its k-mesh, at points where the ground state's bands lie at or near their edges, and where its own levels pointed to a narrower gap. So a place that symmetry doesn't fix is usually taken from those bands, and is only rough.", "The change that spin–orbit coupling makes to the gap is from HSE06 made self-consistent with it.", "Coordinates of k are in the reciprocal axes of the conventional cell."], "values": {"band_gap_eV": 3.78, "gap_type": "direct", "valence_top_at": "near k = (0.33, 0.33, 0.33)", "conduction_bottom_at": "near k = (0.33, 0.33, 0.33)", "least_direct_gap_eV": 3.78, "band_gap_with_spin_orbit_eV": 3.58, "least_direct_gap_with_spin_orbit_eV": 3.58}, "structure": {"cell": {"a": 7.715, "c": 8.451}, "sites": [["Cs", "1a", 0, 0, 0], ["Y", "1d", "1/3", "2/3", 0.5], ["Ge", "1f", "2/3", "1/3", 0.5], ["I", "6l", 0.368, 0.003, 0.7059]], "relaxed_in": "r²SCAN+rVV10", "starting_structure": "a calculated one from the Alexandria database"}, "ground_state": {"method": "r²SCAN+rVV10", "program": "dft", "energy_above_hull_meV_per_atom": 48, "band_gap_eV": 3.26, "band_gap_with_spin_orbit_eV": 3.08, "magnetic_order": "none"}, "notes_on_the_results": {"notes": ["The valence bands are as high at a point near k = (0.18, 0.18, 0.44), to within 0.01 eV."]}, "run_times": {"this_property": ["HSE06 single point with band energies, 2 runs (9 atoms): 30 s (12 k-points, bands at 2 k-points) and 90 s (3×3×3 k-mesh, bands at 6 k-points) on 16 vCPUs (Intel Xeon).", "HSE06+SOC single point with band energies (9 atoms, 12 k-points, bands at 2 k-points): 3.4 min on 32 vCPUs (Intel Xeon).", "Together these used 2.3 vCPU-hours."]}}